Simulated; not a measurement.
{"formula": "Nb2S9", "space_group": "P-1", "property": "refractive index and optical absorption", "method": {"name": "r²SCAN+rVV10 by independent particles, moved to HSE06's gap, without excitons, local fields, phonons or spin–orbit coupling", "program": "dft", "known_error": "In our tests on 54 crystals with direct gaps over 1.2 eV, it missed the refractive index measured below the gap by 3% on average, while Abbe numbers were about a quarter too high, and absorption near the edge was often only half the measured."}, "notes": ["Local fields would lower the index and the absorption most for light polarised perpendicular to its chains.", "The onsets share the error of HSE06's gap. In our tests on 150 semiconductors to which it gave 1 to 4 eV, HSE06 missed the measured gap by 0.3 eV on average, and was up to about 1 eV too narrow in ionic ones.", "Coordinates of k are in the reciprocal axes of the conventional cell.", "The remaining notes are on the crystal's structure and ground state.", "The gap in r²SCAN+rVV10 is typically 20 to 30% too narrow, by our tests."], "caution": "Some of these results are doubtful; see the notes after them.", "structure": {"cell": {"a": 7.793, "b": 8.143, "c": 7.886, "alpha": 98.66, "beta": 91.12, "gamma": 94.31}, "sites": [["Nb", "2i", 0.0921, 0.1371, 0.1006], ["Nb", "2i", 0.4133, 0.3958, 0.3591], ["S", "2i", 0.0087, 0.5847, 0.7934], ["S", "2i", 0.0323, 0.8592, 0.1928], ["S", "2i", 0.0916, 0.3104, 0.4102], ["S", "2i", 0.1781, 0.0031, 0.8114], ["S", "2i", 0.2301, 0.4304, 0.084], ["S", "2i", 0.3503, 0.6933, 0.4632], ["S", "2i", 0.3978, 0.0927, 0.2061], ["S", "2i", 0.4258, 0.3343, 0.6635], ["S", "2i", 0.4398, 0.7371, 0.8947]], "relaxed_in": "r²SCAN+rVV10", "starting_structure": "a guess, made by putting other elements into another crystal's structure, and relaxing or resizing it with learned potentials"}, "values": {"refractive_index_at_long_wavelengths": 2.68, "electronic_permittivity": 7.16, "refractive_index_at_589_nm": 3.15, "refractive_index_at_589_nm_by_polarisation": {"at 36° from c": 2.76, "at 45° from b": 2.99, "at 41° from a": 3.65}, "birefringence_at_long_wavelengths": 0.285, "birefringence_at_589_nm": 0.889, "abbe_number": null, "onset_of_direct_absorption_at_1_per_μm_eV": 2.09, "onset_above_band_gap_eV": 0.05, "onset_of_direct_absorption_at_10_per_μm_eV": 2.29, "direct_absorption_at_589_nm_per_μm": 1.5, "efficiency_of_an_ideal_solar_cell_0.5_μm_thick_by_direct_absorption_percent": 20.2}, "ground_state": {"method": "r²SCAN+rVV10", "program": "dft", "energy_above_hull_meV_per_atom": 26, "magnetic_order": "none"}, "notes_on_the_results": {"notes": ["Every transition is moved up by 0.69 eV, which makes the least direct gap 2.08 eV, as in HSE06. The band gap in HSE06 is 2.04 eV, and without phonons nothing is absorbed between the two.", "The transition across r²SCAN+rVV10's least direct gap, at a point near k = (0.33, −0.56, 0.31), is weak: its Kane energy 2|p|²/m is 0.11 eV, as a mean over polarisations. The first transition at that point whose mean Kane energy is 1 eV or more lies 2.56 eV higher.", "Some polarisation reaches 1 per μm at 2.08 eV, and at 2.26 eV all of them do, a spread of 0.18 eV. The first polarisation lies at 38° from a and the last at 36° from c, 82° apart.", "Up to 9 eV, the mean ε₂, smoothed, has peaks of 1.9 at 2.3 eV and 8.8 at 5.3 eV.", "Light of 589 nm lies above the direct gap, so the index there is the real part of a complex one, which we haven't tested and which can change fast with the wavelength. The mean index rises by 0.1343 from 656 to 486 nm, for an Abbe number of 16.1, which doesn't count, since the crystal absorbs at or near those wavelengths.", "Sunlight (AM1.5G) offers 13.7 mA/cm² above the band gap of 2.04 eV, of which a film 500 nm thick on a mirror, with no reflection at its front, absorbs 12.6. With only the radiative loss of a perfect absorber with that gap, a film's efficiency would be 20.2%."]}, "run_times": {"this_property": ["HSE06 single point with band energies (22 atoms, 36 k-points, bands at 3 k-points): 42 s on 32 vCPUs (Intel Xeon).", "r²SCAN+rVV10 single point with independent-particle optics, 2 runs (22 atoms, 36 k-points): 24 s (1 k-point for the optics, 52 empty bands) and 3.5 min (112 empty bands) on 16 vCPUs (AMD EPYC).", "Together these used 85 vCPU-minutes."]}}